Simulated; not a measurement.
{"formula": "CaScOsO6", "space_group": "P-31c", "property": "electric field gradients and quadrupole couplings", "method": {"name": "r²SCAN", "program": "dft", "known_error": "These runs use the DFT code's usual PAW data, as the ground state did."}, "notes": ["The gradients are for atoms at rest. Vzz is the tensor's principal value of largest size. A coupling is the size of eQVzz/h, for the isotope's tabulated quadrupole moment Q (Stone, IAEA, INDC(NDS)-0833, 2021).", "Spin–orbit coupling is left out, which can move the gradients at and beside Os. In our tests it moved some heavy elements' by next to nothing, and Bi's in Bi₂Se₃ by over half.", "We haven't compared a gradient at Os with measurement, so the known error doesn't cover it.", "The gradients are those of the magnetic state, whose order, uneven filling of the orbitals or slight distortion can give a site a gradient or an asymmetry that the structure's symmetry forbids. Where it makes a site's atoms differ, the largest is given. An NQR line leaves out the hyperfine field of that order, which would split it.", "The gradient at Os depends on how its open d shell is filled, which spin–orbit coupling, left out here, can change. In our tests on four salts of Fe with nearly degenerate d orbitals, the splittings were mostly 1.6 to 3 times too large.", "The remaining notes are on the crystal's structure and ground state.", "Without a U, r²SCAN can turn an insulating oxide or halide with moments into a metal.", "The magnetic orders were compared without spin–orbit coupling, which is strong on Os, and can change which is lowest.", "r²SCAN can give a metal moments that are too large, or that the real one lacks, and can choose the wrong order."], "caution": "Some of these results are doubtful; see the notes after them.", "values": {"sites": {"Ca": {"Vzz_1e21_V_per_m2": -0.71, "asymmetry": 0.0, "isotope": "43Ca", "quadrupole_coupling_size_MHz": 0.7, "highest_NQR_line_MHz": 0.15}, "Sc": {"Vzz_1e21_V_per_m2": 1.54, "asymmetry": 0.0, "isotope": "45Sc", "quadrupole_coupling_size_MHz": 8.19, "highest_NQR_line_MHz": 1.76}, "Os": {"Vzz_1e21_V_per_m2": 7.93, "asymmetry": 0.0, "Vzz_axis": "along c", "isotope": "189Os", "quadrupole_coupling_size_MHz": 165, "highest_NQR_line_MHz": 82.4}, "O": {"Vzz_1e21_V_per_m2": 3.21, "asymmetry": 0.73, "isotope": "17O", "quadrupole_coupling_size_MHz": 1.99, "highest_NQR_line_MHz": 0.55}}}, "structure": {"cell": {"a": 5.255, "c": 9.815}, "sites": [["Ca", "2b", 0, 0, 0], ["Sc", "2c", "1/3", "2/3", 0.25], ["Os", "2d", "2/3", "1/3", 0.25], ["O", "12i", 0.0298, 0.3783, 0.6423]], "relaxed_in": "r²SCAN", "starting_structure": "a calculated one from the Alexandria database"}, "ground_state": {"method": "r²SCAN", "program": "dft", "energy_above_hull_meV_per_atom": 42, "magnetic_order": "ferromagnetic"}, "notes_on_the_results": {"notes": ["By Löwdin's projections in the DFT code, Os's d orbitals hold 5.46 electrons, and dxy + dx²−y² − (dxz + dyz)/2 − dz² is +0.04, with z along the axis of Vzz. These counts move charge from anions to cations, so they compare only between sites with like neighbours, and to about 0.03 electron. A positive imbalance makes Vzz more positive, but uneven p orbitals, which aren't counted, often outweigh it.", "At Ca, Sc and O, a coarser mesh of k-points may change the gradient by up to a quarter, or by 0.04 × 10²¹ V/m² where it is small.", "The remaining notes are on the crystal's structure and ground state.", "The Os ions lie on a symmetry axis and, by a rough count from the net moment, may have their d level partly filled. Uniform strains that split it led to no clearly lower state, but no run started from a Jahn–Teller distortion that alternates from ion to ion. So r²SCAN could have missed a gap that needs such a distortion, or an order of the orbitals or charges."]}, "run_times": {"this_property": ["r²SCAN single point with electric field gradients (18 atoms, 1,008 k-points, spin-polarised): 4.6 min on 4 vCPUs (Intel Xeon).", "r²SCAN single point with electric field gradients on a coarser k-mesh as a check (18 atoms, 500 k-points, spin-polarised): 79 s on 4 vCPUs (Intel Xeon).", "r²SCAN single point (18 atoms, 600 k-points, spin-polarised): 42 s on 16 vCPUs (Intel Xeon).", "Together these used 35 vCPU-minutes."]}}